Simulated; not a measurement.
{"formula": "RuRh6Pt5", "space_group": "Immm", "property": "orbital make-up of the electronic states", "method": {"name": "r²SCAN, with Löwdin's projections of the states", "program": "our DFT code", "known_error": "In our tests on 61 crystals, our DFT code and VASP agreed within 0.05 eV on a centre and 1 point on a share nine times in ten, but another choice of orbitals often changes a share by 10 to 60% of itself, and typically moves a centre by 0.1 eV, or by 0.3 for an early metal's d and 0.7 for a metal's p."}, "notes": ["Our DFT code projects the states on free atoms' orbitals, made orthogonal by Löwdin's method, and our own script averages over energy, so counts and shares are approximate.", "A shell's centre is the mean energy of the middle 80% of its filled states, over all its element's atoms, and its marks are the means around their 10% and 90% points. Its count includes its share of the bonds, so a formally empty shell has one too.", "Energies are from the Fermi level, and states are counted down to −12 eV. A shell may have gaps between its marks, so its centre is a mean and needn't be a level. Weight in a distant band can pull a mark far out, and the centre too.", "Densities of states are of both spins, and are converged to about 5%, except beside narrow peaks and in dips. Those at the Fermi level are averaged over about 0.1 eV, so beside a steep edge they take in its tail.", "The rest of the states lies in shells that aren't named, such as most elements' outer s, or in no orbital, as between the atoms. Most metals' empty p shells aren't projected on, so their neighbours' counts and shares take in part of that weight.", "These states are calculated without spin–orbit coupling, which would split Pt 5d."], "caution": "The crystal's structure or ground state is in some doubt; see the notes after the results.", "structure": {"cell": {"a": 3.849, "b": 7.714, "c": 11.59}, "sites": [["Ru", "2a", 0, 0, 0], ["Rh", "4h", 0, 0.2564, 0.5], ["Rh", "8l", 0, 0.2473, 0.1649], ["Pt", "2d", 0.5, 0, 0.5], ["Pt", "4i", 0, 0, 0.3349], ["Pt", "4j", 0.5, 0, 0.1637]], "relaxed_in": "r²SCAN", "starting_structure": "a calculated one from the Alexandria database"}, "values": {"filled_shells": {"Ru 4d": {"electrons_per_atom": 7.1, "centre_eV": -3.18, "lower_mark_eV": -5.9, "upper_mark_eV": -0.7}, "Rh 4d": {"electrons_per_atom": 8.2, "centre_eV": -2.95, "lower_mark_eV": -5.8, "upper_mark_eV": -0.6}, "Pt 5d": {"electrons_per_atom": 8.8, "centre_eV": -3.96, "lower_mark_eV": -6.2, "upper_mark_eV": -1.1}}, "states_at_the_fermi_level_per_eV_per_atom": 1.41, "mean_states_per_eV_per_atom_in_ranges_from_the_fermi_level": {"−1.5 to 0 eV": 1.21, "−0.3 to 0 eV": 1.22, "0 to 0.3 eV": 1.64, "0 to 1.5 eV": 0.91}, "shares_at_the_fermi_level_percent": {"Rh 4d": 54, "Pt 5d": 33, "Ru 4d": 9, "the rest": 4}, "states_at_the_fermi_level_per_eV_per_atom_of_its_element": {"Ru 4d": 1.59, "Rh 4d": 1.52, "Pt 5d": 1.12}}, "ground_state": {"method": "r²SCAN", "program": "our DFT code", "energy_above_hull_meV_per_atom": 7, "magnetic_order": "none", "kind_of_order_is_decided_in_this_method": false}, "notes_on_the_results": {"notes": ["Within 1.5 eV of the Fermi level the density of states, per eV and atom and averaged over about 0.1 eV, is highest (1.69) at +0.25 eV. Within 1.5 eV of the Fermi level it is lowest (0.23) at +1.25 eV.", "The remaining notes are on the crystal's structure and ground state.", "The magnetic order is undecided, since the lowest states are too close to rank with confidence."]}, "run_times": {"this_property": ["Our DFT code, r²SCAN single point with density of states (12 atoms, 10×10×10 k-mesh, 19×19×19 k-mesh for the density of states): 2.5 min on 16 vCPUs (Intel Xeon)."]}}